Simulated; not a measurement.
{"formula": "Co2As2O7", "space_group": "C2/m", "property": "Bader charges", "method": {"name": "r²SCAN+U (U = 2.3 eV on Co), with Bader's analysis of the density", "program": "our DFT code", "known_error": "In our tests on over 100 crystals, our DFT code's and VASP's mean charges of an element differed by 0.01 e in the median, and by about 0.3 e at most, in perchlorates, where our DFT code's match a calculation with all the electrons."}, "notes": ["Sites are numbered by element in the order of the structure's list, and are given only where an element's atoms differ by 0.05 e or more.", "A Bader charge is not an oxidation state: in a salt it's usually smaller, and in an alloy it also counts how the atoms share the space.", "Our own script averages the atoms' charges, and gives any maximum of the density on a bond between two like atoms of a non-metal or metalloid to those atoms.", "The remaining notes are on the crystal's structure and ground state.", "A real form can lie above another if it is made at high pressure or temperature. DFT can also misrank two forms, as r²SCAN puts rutile above anatase, and hcp Co above bcc.", "In our tests on oxides, the gap in r²SCAN with a U missed measured ones by 0.5 eV on average, and was about as often too wide as too narrow.", "r²SCAN+U can choose the wrong magnetic order, or give one to a crystal that really has none."], "caution": "The crystal's structure or ground state is in some doubt; see the notes after the results.", "values": {"mean_charges_e": {"Co": 1.49, "As": 2.9, "O": -1.25}, "charges_of_unlike_sites_e": {"O1": -1.32, "O2": -1.25, "O3": -1.24}, "mean_basin_volumes_Å3": {"Co": 10.1, "As": 7.1, "O": 13.9}}, "structure": {"cell": {"a": 6.603, "b": 8.509, "c": 4.791, "beta": 102.37}, "sites": [["Co", "4g", 0, 0.3079, 0], ["As", "4i", 0.235, 0, 0.4045], ["O", "2c", 0, 0, 0.5], ["O", "4i", 0.399, 0, 0.726], ["O", "8j", 0.2371, 0.1649, 0.2132]], "relaxed_in": "r²SCAN+U (U = 2.3 eV on Co)", "starting_structure": "a calculated one from the Materials Project"}, "ground_state": {"method": "r²SCAN+U", "program": "our DFT code", "energy_above_hull_meV_per_atom": 22, "magnetic_order": "antiferromagnetic"}, "notes_on_the_results": {"notes": ["The remaining notes are on the crystal's structure and ground state.", "Another structure of this formula, a measured one (COD 2104872) in space group P-1, lies 8 meV per atom below the crystal."]}, "run_times": {"this_property": ["Our DFT code, r²SCAN+U single point with Bader charges (22 atoms, 144 k-points, spin-polarised): 33 s on 16 vCPUs (AMD EPYC)."]}}